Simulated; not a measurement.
{"formula": "MgTe", "space_group": "F-43m", "property": "barrier to an ion's migration", "of": {"ion": "Te", "charge": -2, "mechanism": "vacancy", "path": "the easiest"}, "method": {"name": "HSE06 in a supercell, on paths from nudged elastic bands in the learned potential PET-MAD", "program": "The DFT code, with UPET 0.3.1 and ASE 3.30 for the paths", "known_error": "In our tests on 21 barriers of charged defects in insulators, nearly all of them vacancies, HSE06 missed the measured one by 0.16 eV on average and was too low in 17, where r²SCAN missed by 0.13 eV."}, "notes": ["The barrier is the least energy, above the lowest form of one isolated vacancy, at which the hops that were found join into an endless path. The energy to make the vacancy, its binding to other defects, and zero-point motion are left out.", "The potential's own figures come from structures that the learned potential PET-MAD relaxed and DFT didn't. The potential was trained on r²SCAN, and has no notion of charge.", "HSE06 samples the supercell's whole zone with one special k-point.", "Within one search, any second potential only recalculates the energies, with no atom moved, and its figures aren't given here.", "The search follows a limited number of forms and hops, and can miss a lower path.", "Fixed settings of the search for hops, unless a run says otherwise: BFGS relaxes the defect's forms to 0.015 eV/Å or for 150 steps, whichever comes first. Each hop is first relaxed halfway along, in up to 5 of the roomiest ways past the atoms in between. Only hops that may bear on a barrier, and a few more, get a band, by one of those ways. Another way gets one only if its middle lies below that band's top, so a lower way can be missed. A band starts with 5 to 9 images between its ends, and has springs of 1 eV/Å² and the improved tangent. FIRE moves it to 0.3 eV/Å or for 25 steps, and then, with its top image climbing and looser limits for the others, to 0.04 eV/Å or for 80 steps. A band that passes a resting place is split there. A top image that hasn't settled is then moved on its own, by BFGS. A hop is given up if its ends relax to other places, if over 0.12 eV/Å is left on its top image, or if an atom jumps over 2.2 Å between images. In a larger cell BFGS relaxes each form and saddle to 0.01 eV/Å or for 110 steps, with a saddle kept from moving along its band. Any band still running 120 minutes into the search is stopped, and so is any relaxation at 180 minutes.", "Fixed settings of DFT's correction of a hop: it takes up to 10 quasi-Newton steps, which start from the potential's force constants and move no atom over 0.2 Å. They end once the next is predicted to change the energy by under 0.02 eV, or 0.06 after the last that is allowed, and that change is added. A saddle whose first forces reach 0.15 eV/Å (rms) is also tested by a step off it, if any step is left. HSE06 takes its own such steps after the semilocal functional's, from that one's geometry and force constants wherever it has settled the cell.", "The values leave out spin–orbit coupling.", "The remaining notes are on the crystal's structure and ground state.", "The gap in r²SCAN+rVV10 is typically 20 to 30% too narrow, by our tests.", "With spin–orbit coupling a gap in r²SCAN+rVV10 is usually too narrow, so it needn't be nearer the real one than the gap without."], "caution": "Some of these results are doubtful; see the notes after them.", "values": {"barrier_eV": 1.3, "path_crosses_the_crystal": "in all three directions", "hops_calculated_in_DFT": [{"between": "two Te sites", "length_Å": 4.55, "direction": "along ⟨110⟩", "saddle_above_the_lowest_form_eV": 1.3}], "neighbours_of_the_moving_ion": {"at_the_limiting_saddle": "3 Mg at 2.74 to 3.03 Å, 2 more Mg at 3.34 Å and 2 Te at 3.98 Å", "nearest_other_atom_there": "Te at 4.69 Å", "nearest_Mg_there_had_they_not_moved": "2.08 to 3.32 Å", "nearest_Mg_when_it_is_on_its_lattice_site": "4 at 2.79 Å"}, "by_the_learned_potential_alone": {"barrier_without_size_correction_eV": null, "energies_along_the_limiting_hop_without_size_correction_eV": [0.01, 0.14, 0.91, 1.4, 1.34, 1.29, 1.33, 1.4, 0.89, 0.15, 0.01], "limiting_hop_bows_by_Å": 0.5}}, "structure": {"cell": {"a": 6.441}, "sites": [["Mg", "4a", 0, 0, 0], ["Te", "4c", 0.25, 0.25, 0.25]], "relaxed_in": "r²SCAN+rVV10", "starting_structure": "a calculated one from the Open Quantum Materials Database"}, "ground_state": {"method": "r²SCAN+rVV10", "program": "dft", "energy_above_hull_meV_per_atom": 0, "magnetic_order": "none"}, "notes_on_the_results": {"notes": ["The supercell has 54 atoms and repeats every 13.7 Å, with the crystal's lattice held. The vacancy is made by removing Te²⁻, against a uniform background charge, so no polaron goes with it. The lattice is r²SCAN+rVV10's, and HSE06's own could give another barrier. Nothing is added to HSE06 for the dispersion forces that the ground state's method has. The potential has no notion of charge, so its own energies may be those of another charge.", "The barrier isn't corrected for the strain between the defect and its periodic copies, which is often worth 0.1 eV. The potential's correction, from a cell of 324 atoms (23.7 Å), wasn't applied, since its energies shift there against each other by up to 1.16 eV, which is more than strain would explain, so the cell's size may matter more than usual. By a sum over point charges, the charge's interaction with its copies makes the barrier too high by about 0.7 eV divided by the static permittivity, which wasn't calculated.", "In the potential, and before any correction for the cell's size, the limiting hop has a resting place on the way, 0.11 eV below the saddle.", "For comparison, r²SCAN+rVV10 by the DFT code puts the limiting saddle 1.24 eV above the same form of the vacancy, in the same supercell, where HSE06 has 1.30.", "On the vacancy and the saddle as r²SCAN+rVV10 had relaxed them, HSE06 found forces of 0.03 and 0.04 eV/Å (rms), for which the change from relaxing, under 0.02 eV, was only estimated.", "Of 2 candidate hops, the potential has a finished band for 1. Those with no finished band include one of 6.44 Å along ⟨100⟩, whose roughly relaxed middle lies at 3.68 eV.", "The potential's own barrier has no value, since the top of a hop that may decide the barrier changes from 1.40 to 0.24 eV between supercells of 54 and 324 atoms. Taken as they stand, its energies give 1.40 eV in this supercell."]}, "run_times": {"this_property": ["HSE06 single point, 3 runs: from 6 s (2 atoms, 4×4×4 k-mesh) to 85 s (53 atoms, 1 k-point, charged cell) on 16 vCPUs (AMD EPYC), summing to 2.5 min.", "r²SCAN+rVV10 single point, 16 runs: from 4 s (2 atoms, 4×4×4 k-mesh) to 40 s (53 atoms, 1 k-point, charged cell) on 4 vCPUs (AMD EPYC), summing to 8.1 min.", "The learned potential PET-MAD, relaxations and nudged elastic bands for a vacancy's hops, then single points of the smaller cell in PET-OMat (53 atoms, at least 1 path, minima and saddles relaxed again with 323 atoms): 2.1 min on 16 vCPUs (AMD EPYC).", "The learned potential PET-MAD, finite-difference Hessian to precondition DFT's steps, 2 runs (53 atoms): 49 s each on 4 vCPUs (AMD EPYC).", "Together these used 1.9 vCPU-hours."]}}